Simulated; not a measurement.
{"formula": "Mg7Ga3", "space_group": "C2/m", "property": "relaxed structure and formation energy", "method": {"name": "r²SCAN", "program": "dft", "known_error": "On alloys and other crystals with few anions or none in our tests, it missed measured formation enthalpies by 0.05 eV per atom and volumes by 1.5% on average. Its competing phases and elements may have used any of our builds. Put on one zero, their energies agreed within 0.13 meV per atom in nine of ten, but about one magnetic run in fifty ended in another state."}, "notes": ["A learned potential took the relaxation's first steps, and DFT finished it. No distortion of lower symmetry was looked for, except any that an order of spins or orbitals brings, so the crystal may be unstable against one.", "The hull is built from a list of measured and predicted phases of these elements, in the same method. Most of those were relaxed by a learned potential and then loosely by DFT, which in a few left the potential's cell as it was.", "The states at the Fermi level are averaged over about 0.1 eV.", "A label such as Mg1 counts that element's sites, in the structure's order.", "The formation energy is relative to hcp Mg and α-Ga.", "Our list of phases has no other structure of this formula, so none was compared."], "structure": {"cell": {"a": 15.047, "b": 4.494, "c": 6.085, "beta": 103.85}, "sites": [["Mg", "2a", 0, 0, 0], ["Mg", "4i", 0.2053, 0, 0.6521], ["Mg", "4i", 0.3759, 0, 0.1154], ["Mg", "4i", 0.4139, 0, 0.6457], ["Ga", "2c", 0, 0, 0.5], ["Ga", "4i", 0.189, 0, 0.1721]], "relaxed_in": "r²SCAN", "before_relaxation": {"source": "a calculated one from the Alexandria database", "space_group": "C2/m", "cell": {"a": 15.131, "b": 4.585, "c": 6.085, "beta": 103.86}, "sites": [["Mg", "2a", 0, 0, 0], ["Mg", "4i", 0.205, 0, 0.6539], ["Mg", "4i", 0.3774, 0, 0.1174], ["Mg", "4i", 0.4129, 0, 0.6455], ["Ga", "2c", 0, 0, 0.5], ["Ga", "4i", 0.1899, 0, 0.1699]]}}, "values": {"formation_energy_eV_per_atom": -0.103, "energy_above_hull_meV_per_atom": 42, "cohesive_energy_eV_per_atom": 2.15, "band_gap_eV": 0.0, "states_at_fermi_level_per_eV_per_atom": 0.35, "unenhanced_sommerfeld_coefficient_mJ_per_K2_per_mol_of_atoms": 0.83, "density_g_per_cm3": 3.15, "volume_Å3_per_atom": 19.98, "magnetic_order": "none", "dimensions_of_bonding": 3, "is_polar": false, "nearest_neighbours_Å": {"Mg–Ga": 2.79}, "neighbours": {"Mg1": "4 Ga (2 at 2.79 and 2 at 3.04 Å) and 8 Mg (4 at 3.11 and 4 at 3.17 Å) [cuboctahedron]", "Mg2": "5 Ga at 2.81 to 3.23 Å and 8 Mg at 3.06 to 3.39 Å", "Mg3": "5 Ga (2 at 2.87, 1 at 2.91 and 2 at 3.45 Å) and 8 Mg at 3.05 to 3.33 Å", "Mg4": "4 Ga (2 at 2.84 and 2 at 3.08 Å) and 8 Mg at 3.05 to 3.17 Å", "Ga1": "12 Mg (8 at 2.84 to 3.04 and 4 at 3.45 Å)", "Ga2": "10 Mg at 2.79 to 3.23 Å"}, "shortest_distances_of_other_pairs_Å": {"Ga–Ga": 3.83}, "lowest_mixture_of_other_formulas": [{"formula": "Mg5Ga2", "space_group": "Ibam", "share_of_atoms": 0.7, "formation_energy_eV_per_atom": -0.142, "structure_is_from": "the Materials Project"}, {"formula": "Mg2Ga", "space_group": "P-62c", "share_of_atoms": 0.3, "formation_energy_eV_per_atom": -0.154, "structure_is_from": "the Materials Project"}], "energy_above_that_mixture_meV_per_atom": 42}, "notes_on_the_results": {"notes": ["The relaxed crystal is itself among the listed phases, one from Alexandria.", "No lower state came from starting with parallel or opposed spins."]}, "run_times": {"relaxation_and_ground_state": ["The learned potential PET-MAD, first guess at the structure, which DFT may not use (10 atoms): 15 s on 4 vCPUs (Intel Xeon).", "r²SCAN single point, 4 runs (10 atoms): from 11 s (192 k-points, light settings) to 14 s (48 k-points, spin-polarised) on 4 vCPUs (AMD EPYC), summing to 49 s.", "r²SCAN single point, 8 runs: from 9 s (10 atoms, 450 k-points) to 13 s (10 atoms, 200 k-points, spin-polarised, light settings) on 16 vCPUs (AMD EPYC), summing to 88 s.", "r²SCAN relaxation, 2 runs (10 atoms): 13 s (200 k-points, 5 steps) and 17 s (450 k-points, 4 steps) on 16 vCPUs (AMD EPYC).", "r²SCAN single point with band energies (10 atoms, 243 k-points, bands at 339 k-points): 10 s on 16 vCPUs (AMD EPYC).", "Together these used 38 vCPU-minutes."]}}